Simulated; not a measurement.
{"material": "amorphous Hf₅₅Zr₃₂Si₁₃ oxide", "family": "amorphous high-κ oxides", "design": {"base": "Hf", "second": "Si", "second_percent": 13, "third": "Zr", "third_percent": 32, "fourth": null, "fourth_percent": 0, "nitrogen": 0}, "nominal_atomic_percent": {"Hf": 18.33, "O": 66.67, "Si": 4.33, "Zr": 10.67}, "method": "The learned potential PET-MAD-S 1.6 cooled 6 melts of about 100 atoms (starting temperature 4100 to 4400 K) at 90 to 98 K/ps, with its pressure corrected to DFT's, to 45% of their starting temperature, and then to 300 K in a few ps. r²SCAN+rVV10 then relaxed each glass's atoms and volume at 0 K. Springs kept the hot anions from pairing. So fast a quench leaves more disorder than a real glass has, and the composition may really crystallise or unmix. VASP then calculated the cells in r²SCAN+rVV10 at one k-point, without spin. A cell counts as relaxed if no force is over 0.15 eV/Å. A learned potential proposes how the ions follow a strain or a field, and directions in which it slides are pinned. That can leave one cell's modulus a fifth too high. The moduli are Voigt's averages, an upper bound. Neighbours are counted within 1.32 times the cation's usual distance to its three nearest anions, and their means are over the cations. The mean bond length averages each kind of bond's median. The formation energy is from the elements' crystals and molecules, whose runs had their own cutoff and k-meshes, with no correction. The electrons' responses are plain r²SCAN's. The spectrum is of independent electrons on a finer mesh, with the empty bands raised by HSE06's shift. Tauc's line is fitted where α is 30,000 to 200,000 per cm, and no gap is given where it ends well below the cells' lowest transitions. The index is at 633 nm, from ε∞ in a finite field, with that spectrum's dispersion.", "check_against_measurements": {"summary": "Against measurements on dense films and bulk glasses of oxides and oxynitrides, this method's mean error, and its root-mean-square error in a change, were: density 1% low and 5% (45 cases); Young's modulus 18% low and 21% (29 cases); index 1% high and 3% (34 cases); dielectric constant κ 3% low and 37% (76 cases); Tauc gap 13% low and 23% (31 cases, and 1 with no value). Over amorphous materials of all sorts, they were 1% high and 2% for 50 bond lengths, and 1% high and 13% for 53 coordination numbers. No formation energy or thermal conductivity was compared.", "properties": {"density": {"bar": "met", "least_change_taken_as_resolved": "12%"}, "Young's modulus": {"bar": "missed, with an error in a change of 21% (23% among films), against a bar of 11% and 64% for predicting no change", "least_change_taken_as_resolved": "26%"}, "refractive index": {"bar": "missed, with an error in a change of 4.1% among films, against a bar of 3.5% and 19% for predicting no change", "least_change_taken_as_resolved": "7%"}, "dielectric constant κ": {"bar": "missed, with an error in a change of 37% (45% among films), against a bar of 15% and 90% for predicting no change", "least_change_taken_as_resolved": "57%"}, "Tauc gap": {"bar": "missed, with an error in a change of 23%, against a bar of 9% and 39% for predicting no change", "least_change_taken_as_resolved": "26%"}, "mean bond length": {"bar": "missed, with an error in a change of 2.7% among films, against a bar of 2% and 22% for predicting no change", "least_change_taken_as_resolved": "4%"}, "mean coordination number": {"bar": "missed, with an error in a change of 13% (15% among films), against a bar of 10% and 69% for predicting no change", "least_change_taken_as_resolved": "17%"}}}, "known_limit": "In the comparison with measurements, five of nine films with much La or Zr had a calculated κ of 1.6 to 1.8 times the measured one, though two of LaLuO₃ had a third too little. So a rise in κ that comes from adding either may not be real.", "density_g_per_cm3": {"mean": 7.414, "standard_error": 0.062, "cells": 6}, "youngs_modulus_gpa": {"mean": 140.31, "standard_error": 8.35, "cells": 6}, "refractive_index": {"mean": 2.065, "standard_error": 0.009, "cells": 4}, "static_dielectric_constant": {"mean": 17.857, "standard_error": 0.48, "cells": 4}, "tauc_gap_ev": {"mean": 5.359, "standard_error": 0.049, "cells": 4}, "mean_coordination": {"mean": 6.235, "standard_error": 0.038, "cells": 6}, "mean_bond_length_angstrom": {"mean": 2.08, "standard_error": 0.005, "cells": 6}, "formation_energy_ev_per_atom": {"mean": -3.597, "standard_error": 0.01, "cells": 6}, "reuss_lower_bound_on_youngs_modulus_gpa": 127.117, "neighbours": {"Hf": {"O": {"number": 6.509, "median_distance_angstrom": 2.111}}, "O": {"Hf": {"number": 1.79, "median_distance_angstrom": 2.111}, "Si": {"number": 0.27, "median_distance_angstrom": 1.634}, "Zr": {"number": 1.058, "median_distance_angstrom": 2.141}}, "Si": {"O": {"number": 4.154, "median_distance_angstrom": 1.634}}, "Zr": {"O": {"number": 6.609, "median_distance_angstrom": 2.141}}}, "spectrum": {"note": "Near and below the gap it includes the defect states that so fast a quench leaves.", "photon_energy_ev": [4.4, 4.9, 5.4, 5.9, 6.4, 6.9, 7.4, 7.9, 8.4], "epsilon_2": [0.0, 0.0, 0.041, 0.408, 1.397, 2.795, 4.026, 4.799, 5.146]}, "notes_on_the_results": {"remarks": ["HSE06's highest filled and lowest empty levels at Γ, which may be a defect's, lie 5.45, 5.14, 5.19, 5.01 eV apart in the cells. It puts the six levels on each side of the gap 1.15 eV further apart, on average, than r²SCAN does.", "Tauc's line is fitted to the cells' mean r²SCAN spectrum of independent electrons, raised by that much, where α is 30,000 to 200,000 cm⁻¹. α first reaches 10,000 cm⁻¹ at 5.55 eV and 100,000 cm⁻¹ at 6.20 eV.", "The cells' own indices are 2.052, 2.049, 2.074, 2.087, and those cells' mean density is 7.345 g/cm³."]}, "run_times": ["melt and quench on the learned potential PET-MAD-S 1.6 (with VASP's single points, to correct its pressure), 6 runs (99 to 102 atoms): 4,704 to 10,999 s each on 4 vCPUs (AMD EPYC, Intel Xeon).", "r²SCAN+rVV10 relaxation in VASP, 6 runs (99 to 102 atoms): 292 to 519 s each on 16 vCPUs (AMD EPYC, Intel Xeon).", "r²SCAN response to a field in VASP, 4 runs (99 to 102 atoms): 1,040 to 1,951 s each on 16 vCPUs (AMD EPYC, Intel Xeon).", "r²SCAN+rVV10 force constants in VASP, 4 runs (99 to 102 atoms): 507 to 998 s each on 16 vCPUs (AMD EPYC, Intel Xeon).", "r²SCAN+rVV10 elastic constants in VASP, 6 runs (99 to 102 atoms): 898 to 3,367 s each on 16 vCPUs (AMD EPYC, Intel Xeon).", "HSE06 levels in VASP, 4 runs (99 to 102 atoms): 183 to 456 s each on 16 vCPUs (AMD EPYC, Intel Xeon).", "r²SCAN optical spectrum in VASP, 4 runs (99 to 102 atoms): 584 to 1,061 s each on 16 vCPUs (AMD EPYC, Intel Xeon)."]}